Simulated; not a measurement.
{"formula": "Ga(IO3)3", "space_group": "P6_3", "property": "point defect", "of": {"defect": "interstitial O"}, "method": {"name": "DD-RSH-CAM supercell at one k-point, with the atoms held where r²SCAN left them after a search in PBEsol, and corrected for its size", "program": "VASP 6.6.1, with our DFT code for the band gap and the permittivities, and pydefect 0.10.1 for the correction"}, "notes": ["Charges from +2 to −2 were calculated, in a supercell of 78 atoms whose images lie 10.6 Å apart. There, at one mean-value k-point, away from Γ, VASP relaxed 18 defect structures with PBEsol, and then, with r²SCAN, the best at each charge that the defect held. A relaxation stops, often at its first step in the second functional, once it is predicted to gain under 4 meV more in the first or 8 meV in the second, and that gain is counted. One that runs out of steps may have up to 50 meV left. The size correction (after Kumagai and Oba) uses a static permittivity of 6.7 to 8.8 by axis.", "VASP then ran DD-RSH-CAM on six of the defect's structures and on the perfect cell, with the atoms held. Those are the states that were stable in r²SCAN or might become so, and the hybrid hasn't tested any other charge. The valence-band top is the perfect cell's highest level, moved by r²SCAN's step from its k-point to the true top, and the gap of 6.3 eV is DD-RSH-CAM's by our DFT code. These values leave out spin–orbit coupling, which narrows the ground state's gap by 0.06 eV. DD-RSH-CAM's share of exact exchange falls from 100% at short range to 26% at long range, which is the inverse of the crystal's electronic permittivity, and is half way between at 0.4 Å.", "Each charge's spin was chosen at a k-point that splits degenerate levels, and in PBEsol unless another came close there, so a higher one may be the true one. Only its likeliest places were calculated, so a lower one may have been missed. Only the nearest neighbours are listed, so longer bonds may be left out.", "In our tests on nine oxides of Zn, Cd or main-group metals, DD-RSH-CAM's gap was always wider than the measured one, by 0.7 eV on average. So this gap may be too wide, and levels may lie nearer one edge or both than is given.", "The remaining notes are on the crystal's structure and ground state.", "The gap in r²SCAN is typically 20 to 30% too narrow, by our tests."], "caution": "Some of these results are doubtful; see the notes after them.", "structure": {"cell": {"a": 9.128, "c": 5.308}, "sites": [["Ga", "2b", "1/3", "2/3", 0], ["I", "6c", 0.0226, 0.3364, 0.642], ["O", "6c", 0.0482, 0.2207, 0.8928], ["O", "6c", 0.127, 0.5498, 0.7894], ["O", "6c", 0.1915, 0.7128, 0.2283]], "relaxed_in": "r²SCAN", "starting_structure": "a measured one from the Crystallography Open Database"}, "values": {"host_band_gap_eV": 6.29, "stable_charges": [2, 1, 0, -2], "transition_levels": [{"charges": "+2/+1", "above_valence_band_eV": 2.49, "below_conduction_band_eV": 3.8}, {"charges": "+1/0", "above_valence_band_eV": 2.79, "below_conduction_band_eV": 3.5}, {"charges": "0/-2", "above_valence_band_eV": 3.51, "below_conduction_band_eV": 2.78}]}, "ground_state": {"method": "r²SCAN", "program": "our DFT code", "energy_above_hull_meV_per_atom": 0, "magnetic_order": "none"}, "notes_on_the_results": {"notes": ["As the Fermi level rises through the gap, the defect's charge goes from +2 to +1, then 0, then −2. (+2/+1) lies 2.49 eV above the valence-band top and 3.80 eV below the conduction-band bottom. (+1/0) lies 2.79 eV above the valence-band top and 3.50 eV below the conduction-band bottom. (0/−2) lies 3.51 eV above the valence-band top and 2.78 eV below the conduction-band bottom. It takes more than one electron at once (negative U), and there the charge −1 lies 0.19 eV higher.", "Counting from the valence-band top, the study from r²SCAN's energies, in HSE06's gap of 4.9 eV, has (+2/+1) at 1.34 eV; (+1/0) at 1.81 eV; (0/−2) at 2.58 eV. That puts (+2/+1) 3.57 eV, (+1/0) 3.10 eV and (0/−2) 2.32 eV below HSE06's conduction-band bottom.", "At a charge of −2, it has 2 I at 1.98 Å, and one O atom has moved 1.3 Å away from it. At a charge of 0, it has 1 O at 1.43 Å, and one O atom has moved 0.8 Å away from it. At a charge of +1, with one unpaired electron and 91% of the atoms' spin on two O, it has 1 O at 1.30 Å. At a charge of +2, with two unpaired electrons and 97% of the atoms' spin on two O, it has 1 O at 1.23 Å, and one O atom has moved 1.0 Å off its site.", "At a charge of +2, DD-RSH-CAM leaves a force of 3.4 eV/Å, net of any in the perfect cell, on an atom, so that state might gain up to some tenths of an eV by relaxing."], "on_the_method": {"known_error": "This sort of defect wasn't checked systematically, but donors' levels deeper than 0.1 eV were 0.4 eV from measured ones on average, and anion vacancies' 0.2 eV."}}, "run_times": {"this_property": ["Our DFT code, r²SCAN DFPT permittivity and Born charges with their ground state (26 atoms, 45 k-points, further k-points of its own for the field's response): 22 s on 16 vCPUs (AMD EPYC).", "Our DFT code, RPA@r²SCAN dielectric matrix at one q-point with its ground state (26 atoms, 2 k-points, 1,598 empty bands, 150 eV screening cutoff): 63 s on 16 vCPUs (AMD EPYC).", "Our DFT code, DD-RSH-CAM single point (26 atoms, 16 k-points): 48 s on 16 vCPUs (AMD EPYC).", "Our DFT code, DD-RSH-CAM's screened stand-in single point with band energies (26 atoms, 16 k-points, bands at 2 k-points): 1.8 min on 16 vCPUs (AMD EPYC).", "Our DFT code, r²SCAN single point (26 atoms, 45 k-points): 16 s on 4 vCPUs (AMD EPYC).", "Our DFT code, HSE06 single point with band energies (26 atoms, 16 k-points, bands at 2 k-points): 63 s on 16 vCPUs (AMD EPYC).", "Our DFT code, r²SCAN single point with band energies (26 atoms, 96 k-points, bands at 4 k-points): 23 s on 4 vCPUs (AMD EPYC).", "Our DFT code, r²SCAN DFPT Γ-point phonons, permittivity and Born charges with their ground state (26 atoms, 45 k-points, further k-points of its own for the field's response): 76 s on 16 vCPUs (AMD EPYC).", "pydefect, finite-size charge corrections, 31 runs: 2 to 4 s each on 4 vCPUs (AMD EPYC), summing to 84 s.", "Its runs, timed or not, include those on the perfect crystal, and the semilocal search for the defect's structures."]}}